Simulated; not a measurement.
{"formula": "In2PaNbO8", "space_group": "Cmmm", "property": "refractive index and optical absorption", "method": {"name": "r²SCAN by independent particles, moved to HSE06's gap, without excitons, local fields, phonons or spin–orbit coupling", "program": "dft", "known_error": "In our tests on 54 crystals with direct gaps over 1.2 eV, it missed the refractive index measured below the gap by 3% on average, while Abbe numbers were about a quarter too high, and absorption near the edge was often only half the measured."}, "notes": ["If p, d or f levels of Pa form a band edge, spin–orbit coupling mixes them, which can brighten a weak or forbidden transition, though not one that parity forbids, and can shrink the spread between polarisations. r²SCAN misplaces the f levels of Pa, so the transitions from or to them are unreliable.", "The onsets share the error of HSE06's gap. In our three tests on gaps that end in an empty f level, HSE06 without spin–orbit coupling lay 0 to 1.1 eV above the measured optical gap.", "The remaining notes are on the crystal's structure and ground state.", "Few compounds of Pa have been made, so a missing competing phase is likelier than usual.", "Where empty 5f levels set the gap, that in r²SCAN can be far narrower than a hybrid functional's, and we haven't tested it against measurement.", "With spin–orbit coupling a gap in r²SCAN is usually too narrow, so it needn't be nearer the real one than the gap without."], "caution": "Some of these results are doubtful; see the notes after them.", "values": {"refractive_index_at_long_wavelengths": 2.11, "electronic_permittivity": 4.44, "refractive_index_at_589_nm": 2.16, "refractive_index_at_589_nm_by_polarisation": {"along a": 2.21, "along b": 2.02, "along c": 2.25}, "birefringence_at_long_wavelengths": 0.207, "birefringence_at_589_nm": 0.226, "abbe_number": 27, "onset_of_direct_absorption_at_1_per_μm_eV": 4.62, "onset_above_band_gap_eV": 0.43, "onset_of_direct_absorption_at_10_per_μm_eV": 5.04, "direct_absorption_at_589_nm_per_μm": 0, "efficiency_of_an_ideal_solar_cell_0.5_μm_thick_by_direct_absorption_percent": 0.0}, "structure": {"cell": {"a": 6.847, "b": 6.957, "c": 6.664}, "sites": [["In", "4k", 0, 0, 0.2606], ["Pa", "2b", 0.5, 0, 0], ["Nb", "2c", 0.5, 0, 0.5], ["O", "4g", 0.1934, 0, 0], ["O", "4h", 0.211, 0, 0.5], ["O", "8n", 0, 0.3139, 0.2702]], "relaxed_in": "r²SCAN", "starting_structure": "a calculated one from the Alexandria database"}, "ground_state": {"method": "r²SCAN", "program": "dft", "energy_above_hull_meV_per_atom": 32, "magnetic_order": "none"}, "notes_on_the_results": {"notes": ["Every transition is moved up by 1.02 eV, which makes the least direct gap 4.21 eV, as in HSE06. That is also its band gap, to within 0.02 eV.", "The transition across r²SCAN's least direct gap, at Γ, is weak: its Kane energy 2|p|²/m is 0.04 eV, as a mean over polarisations (0.12 along a, 0.00 along b and 0.00 along c). The first transition at that point whose mean Kane energy is 1 eV or more lies 1.00 eV higher.", "Direct absorption that is under 1 per μm, but can still matter in a thick piece, begins at the least direct gap of 4.21 eV.", "Some polarisation reaches 1 per μm at 4.57 eV, and at 4.73 eV all of them do, a spread of 0.16 eV. By axis, it is first reached at 4.57 eV along a, 4.60 eV along b and 4.73 eV along c.", "Up to 11 eV, the mean ε₂, smoothed by 0.1 eV, has peaks of 6.2 at 6.3 eV and 4.9 at 10.2 eV.", "Spin–orbit coupling, which is left out, narrows the least direct gap by 0.13 eV, and may move the onsets by as much."]}, "run_times": {"this_property": ["HSE06 single point with band energies (12 atoms, 32 k-points, bands at 2 k-points): 36 s on 16 vCPUs (Intel Xeon).", "r²SCAN single point with independent-particle optics (12 atoms, 96 k-points, 48-point k-mesh for the optics, 103 bands, k·p interpolation between the k-points): 66 s on 4 vCPUs (Intel Xeon).", "r²SCAN single point with independent-particle optics (12 atoms, 96 k-points, 1 k-point for the optics, 37 empty bands): 14 s on 4 vCPUs (AMD EPYC).", "Together these used 15 vCPU-minutes."]}}